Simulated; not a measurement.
{"fragment": "SiH2N(C(CH3)(NCH(CH3)2))(CH(CH3)2)", "formula": "SiC8H19N2", "face": "CoSi(100)", "about": "Part of a network of reactions for the thermal atomic layer deposition of CoSi on itself. The slab was cut from the crystal at rev-vdW-DF2's lattice (a = 4.419 Å), and is 7.5 Å thick, with its lowest 50% of atoms held and Co and Si outermost. In rev-vdW-DF2 it had the lowest surface energy, by only 1 to 3%, of 29 endings of 6 low-index faces that aren't polar, each in its smallest cell, at chemical potentials midway between those of the film's equilibria with its two neighbouring solids. In rev-vdW-DF2's tests of this slab with Cl, CO and an adatom, a finer k-mesh than the energies' moved an energy of adsorption by up to 0.008 eV (0.5%), a wider cell (where the site was the same) by 0.005 eV (0.3%), and more held layers by 0.01 eV (0.7%), where the percentages are of those energies' mean size. The clean slab has no moment in rev-vdW-DF2, but r²SCAN+rVV10 has a magnetic state that is 20 meV an atom lower, which isn't used.", "method": "Plane-wave PAW DFT. rev-vdW-DF2 made the structures and vibrations, from starts that learned potentials proposed, and r²SCAN+rVV10, optB88-vdW and RPBE are single points on those structures. optB88-vdW is close kin to rev-vdW-DF2, so their agreement shows little, and RPBE has no dispersion, so it binds large fragments too weakly. A star marks what is adsorbed. Each fragment is alone in its cell on a clean face, where a film that grows is crowded and rough. Energies are electronic, with no zero-point energy unless they say so. The slab is Co64Si64, with its lowest 64 atoms held, in a cell of 1.56 nm² by 25 Å, with a dipole correction. Its k-mesh is 2×2 shifted for structures and 2×2 shifted for energies, which are extrapolated from a Gaussian smearing of 0.2 eV. Each energy had a search for lower electronic states. rev-vdW-DF2's also tested for a magnet, and the other methods have spin only where it found one. Free molecules and solids were relaxed in rev-vdW-DF2 too, in cells and meshes of their own, and each method has one cutoff for them and the slab. Atoms count as bonded within 1.22 times the sum of their covalent radii plus 0.1 Å, and hollows of different stacking aren't told apart. Wavenumbers are with the slab held still, so by the reduced mass the stretch of a bond to one of its atoms is too low, by up to about half where that atom is much the lighter.", "search": "The learned potential PET-MAD relaxed 112 starts, which were made by docking it at random sites. It then tried 96 changes to the lowest. Another learned potential relaxed 144 more starts. DFT relaxed 4 of the proposed structures.", "known_errors": ["Against 9 binding energies of H, O and small molecules on Ru, Rh and Ir, derived from measurements, the mean absolute error was 0.33 eV (29% of the mean size) in rev-vdW-DF2, 0.49 (43%) in r²SCAN+rVV10, 0.33 (29%) in optB88-vdW and 0.29 (25%) in RPBE. In rev-vdW-DF2, all of them were too strong. RPBE's error is mostly that of NH₃ and two alkanes, which it binds too weakly or not at all. In rev-vdW-DF2, 7 differences between them of over 0.2 eV (0.61 on average) were 25% off, and 100% had the right sign. So rev-vdW-DF2 missed our pass mark (0.2 eV and 25%, with differences under 50% off and 85% right in sign). Trends between faces are barely tested. No measured case had a halogen, a precursor or a large ligand, or was on Mo or a compound.", "A random 75 early fragments were searched again, about three times as hard and from another seed. In rev-vdW-DF2 that found a state over 0.1 eV lower (3% of a mean formation energy) in 6 of them, by at most 0.8 eV. The larger ones among them had had about 50 to 65 starts on PET-MAD, where later ones have 112."], "first_starts_that_became_something_else_on_PET-MAD": {"[CH3][CH]([CH3])[N]1[SiH]2[N]([CH]([CH3])[CH3])[C]12[CH3]* + H*": 5, "[CH3][CH]([CH3])[N]1[SiH2]2[N]([CH]([CH3])[CH3])[C]12[CH3]*": 4, "cyclo[C(CH3)N(CH(CH3)2)SiH2N(CH(CH3)2)]*": 2}, "formation_energy_eV": {"reaction": "8 CH4(g) + 2 NH3(g) + SiH4(g) → SiH2N(C(CH3)(NCH(CH3)2))(CH(CH3)2)* + 11.5 H2(g)", "rev-vdW-DF2": 4.0, "r²SCAN+rVV10": 4.69, "optB88-vdW": 3.86, "RPBE": 7.99, "range": "4.13 eV, 80% of their mean size (0.83 eV without RPBE)", "signs": "agree"}, "in_rev-vdW-DF2": {"bonded": "N to 1 Co; N to 1 Si; Si to 1 Co and 1 Si", "bonds_to_the_slab_Å": {"N6–Co(s)": [1.98], "N17–Si(s)": [2.03], "Si18–Co(s)": [2.19], "Si18–Si(s)": [2.73]}, "own_bonds_Å": {"C1–C5": 1.5, "C5–N6": 1.3, "N6–C7": 1.5, "C7–C9": 1.53, "C7–C13": 1.53, "C5–N17": 1.44, "N17–Si18": 1.96, "Si18–H19": 1.5, "Si18–H20": 1.51, "N17–C21": 1.54, "C21–C23": 1.53, "C21–C27": 1.53}, "bader_charge_e": -0.17, "bader_charges_e": {"C1": 0.02, "C5": 0.93, "N6": -1.09, "C7": 0.29, "C9": 0.02, "C13": 0.01, "N17": -1.42, "Si18": 1.92, "C21": 0.26, "C23": 0.01, "C27": 0.02}, "work_function_eV": {"clean": 4.79, "with_it": 3.81}, "d_band_centre_of_the_bonded_atoms_when_clean_eV": -1.05, "largest_move_of_a_slab_atom_Å": 0.17, "wavenumbers_cm-1": "46 57 69 75 93 114 128 147 153 168 190 195 207 210 234 265 270 296 318 333 349 367 412 419 446 501 534 574 601 681 696 757 777 804 856 882 904 906 927 934 945 946 991 1015 1092 1110 1123 1124 1142 1145 1187 1301 1328 1343 1346 1349 1355 1365 1370 1372 1413 1419 1422 1424 1434 1441 1443 1448 1451 1455 1570 2054 2077 2882 2923 2926 2933 2940 2954 2961 2988 2991 3001 3004 3010 3014 3018 3022 3038 3125", "poses_and_their_eV_above_it_on_the_structures_mesh": [["N to 1 Co; N to 1 Si; Si to 1 Co and 1 Si", 0.0], ["N to 1 Si; Si to 2 Co and 3 Si; H to 1 Co", 0.11], ["N to 1 Co and 1 Si; Si to 2 Co and 3 Si; H to 1 Co", 0.15], ["N to 1 Co; N to 1 Si; Si to 2 Co and 2 Si; H to 1 Co", 0.2]], "structure_Å": "C1 0.00 0.00 4.26; H2 0.02 1.00 4.68; H3 0.96 -0.49 4.48; H4 -0.78 -0.57 4.79; C5 -0.26 -0.02 2.78; N6 -0.65 0.98 2.05; C7 -0.88 2.33 2.65; H8 -1.18 2.94 1.78; C9 -2.08 2.36 3.59; H10 -2.96 1.89 3.11; H11 -1.91 1.85 4.55; H12 -2.34 3.40 3.81; C13 0.39 3.00 3.18; H14 1.22 2.87 2.47; H15 0.20 4.08 3.27; H16 0.72 2.65 4.17; N17 0.00 -1.28 2.15; Si18 1.93 -1.60 2.05; H19 2.21 -2.42 3.29; H20 2.36 -0.21 2.47; C21 -0.90 -2.43 2.64; H22 -0.96 -3.09 1.75; C23 -2.32 -1.93 2.91; H24 -2.42 -1.40 3.86; H25 -2.68 -1.27 2.10; H26 -3.00 -2.80 2.95; C27 -0.37 -3.29 3.78; H28 -1.12 -4.06 3.99; H29 -0.21 -2.73 4.72; H30 0.57 -3.79 3.52; Co(s) -0.94 0.92 0.09; Si(s) 0.04 -1.19 0.12; Co(s) 2.21 -2.21 -0.03"}, "run_times": ["a search for a fragment's poses with the learned potential PET-MAD (158 atoms): 1,540 s on 16 vCPUs (AMD EPYC).", "relaxations with a learned potential, and not DFT (158 atoms): 47 s on one shared H100.", "rev-vdW-DF2 relaxation of a slab, 5 runs (128 to 158 atoms): 64 to 1,036 s each on 16 vCPUs (AMD EPYC, Intel Xeon).", "rev-vdW-DF2 single point on a slab, with a search for lower electronic states, 3 runs (128 to 158 atoms): 55 to 1,913 s each on 16 vCPUs (AMD EPYC).", "r²SCAN+rVV10 single point on a slab, with a search for lower electronic states, 2 runs (128 to 158 atoms): 196 to 821 s each on 16 vCPUs (AMD EPYC, Intel Xeon).", "optB88-vdW single point on a slab, with a search for lower electronic states, 2 runs (128 to 158 atoms): 63 to 181 s each on 16 vCPUs (AMD EPYC, Intel Xeon).", "RPBE single point on a slab, with a search for lower electronic states, 2 runs (128 to 158 atoms): 44 to 56 s each on 16 vCPUs (AMD EPYC).", "rev-vdW-DF2 force constants of an adsorbate by finite differences in the DFT code, 5 runs (158 atoms): 896 to 4,022 s each on 16 vCPUs (AMD EPYC, Intel Xeon)."]}